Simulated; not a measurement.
{"formula": "Ca5Bi3F", "space_group": "I4/mcm", "property": "point defect", "of": {"defect": "Bi on F's site"}, "method": {"name": "r²SCAN+rVV10 supercell at one k-point, searched from several starting structures in PBEsol, corrected for its size, and set against HSE06's band edges", "program": "VASP 6.6.1, with our DFT code for the band edges and the permittivity, and pydefect 0.10.1 for the correction"}, "notes": ["Charges from 0 to −2 were calculated, in a supercell of 72 atoms whose images lie 12.2 Å apart. There, at one mean-value k-point, away from Γ, VASP relaxed twelve defect structures with PBEsol, and then, with r²SCAN+rVV10, the best at each charge that the defect held. A relaxation stops, often at its first step in the second functional, once it is predicted to gain under 4 meV more in the first or 8 meV in the second, and that gain is counted. One that runs out of steps may have up to 50 meV left. The size correction (after Kumagai and Oba) uses a static permittivity of 18 to 25 by axis, from our DFT code's perturbation theory with r²SCAN. That functional gives this crystal a direct gap of only 0.48 eV, so the permittivity is a rough one, from a coarse k-mesh that avoids the points of high symmetry.", "F₂ is taken as no richer than at 1000 K and 1 bar, and all else is at 0 K.", "The remaining notes are on the crystal's structure and ground state.", "Without spin–orbit coupling, the gap in r²SCAN+rVV10 of a compound of Pb, Bi or Po can be far wider than the real one, as it is in PbTe and Bi₂Te₃.", "With spin–orbit coupling a gap in r²SCAN+rVV10 is usually too narrow, so it needn't be nearer the real one than the gap without."], "caution": "Some of these results are doubtful; see the notes after them.", "structure": {"cell": {"a": 8.601, "c": 13.937}, "sites": [["Ca", "4c", 0, 0, 0], ["Ca", "16l", 0.1466, 0.6466, 0.1421], ["Bi", "4a", 0, 0, 0.25], ["Bi", "8h", 0.3429, 0.8429, 0], ["F", "4b", 0, 0.5, 0.25]], "relaxed_in": "r²SCAN+rVV10", "starting_structure": "a guess, made by putting other elements into another crystal's structure, and relaxing or resizing it with learned potentials"}, "values": {"host_band_gap_eV": 0.42, "stable_charges": [0, -1], "further_charges_may_be_stable": true, "transition_levels": [{"charges": "0/-1", "above_valence_band_eV": 0.19, "below_conduction_band_eV": 0.23}], "formation_energy_with_fermi_level_at_valence_band_top_eV": {"0": 2.47, "-1": 2.66, "-2": 3.34}, "formation_energy_with_fermi_level_in_mid_gap_eV": 2.45, "growth_for_these_energies": {"favours_the_defect": "most", "chemical_potentials_from_elements_at_0_K_eV": {"Bi": -0.33, "F": -5.7}, "in_equilibrium_with": ["solid Ca₅Bi₄ from our own calculations"]}, "opposite_growth": {"chemical_potentials_from_elements_at_0_K_eV": {"Bi": -1.96, "F": -6.18}, "in_equilibrium_with": ["solid CaF₂ from the Materials Project", "solid Ca₅Bi₃ from the Materials Project"], "adds_to_formation_energy_eV": 1.15}, "unpaired_electrons": {"0": 0, "-1": 1}, "capture_of_a_carrier": {"charge_before": 0, "captures": "electron", "zero_phonon_line_eV": 0.23, "relaxation_energy_eV": 0.3, "mean_phonon_energy_meV": 13, "huang_rhys_factor": 23.5, "classical_barrier_to_nonradiative_capture_eV": 0.0, "emission_peak_if_radiative_eV": null, "emission_width_at_300_K_eV": null}}, "ground_state": {"method": "r²SCAN+rVV10", "program": "our DFT code", "energy_above_hull_meV_per_atom": 0, "magnetic_order": "none"}, "notes_on_the_results": {"notes": ["Aligned by the mean electrostatic potential, HSE06's valence-band top lies 0.10 eV below r²SCAN+rVV10's, and its conduction-band bottom 0.09 eV below r²SCAN+rVV10's, whose gap is 0.41 eV with the supercell's settings. Spin–orbit coupling is left out, and may narrow that gap by up to about 1 eV. Unless it is said below, a deep level stays put while those edges move, so its depth changes by that edge's shift.", "At a charge of −1, with one unpaired electron and 61% of the atoms' spin on four Ca and one Bi, it has 4 Ca at 2.95 to 3.11 Å and 2 Bi at 2.95 to 3.38 Å, where F had 4 Ca at 2.33 Å (of which 2 Ca are now 3.92 to 4.72 Å away), and lies 2.6 Å off the site, and one Bi atom has moved 1.0 Å away from the defect's site. At a charge of 0, it has 5 Ca at 2.91 to 3.53 Å and 2 Bi at 3.12 to 3.15 Å, where F had 4 Ca at 2.33 Å (of which 1 Ca is now 4.46 Å away), and lies 2.3 Å off the site, and one Ca atom has moved 0.9 Å off its site.", "At a charge of 0 the defect can capture an electron from the conduction-band bottom, which frees 0.23 eV. The atoms then move, by 8.2 amu^½ Å in mass-weighted distance, and give 0.30 eV to phonons, which is more than that, so it gives off no light. Of that relaxation, 0.06 eV is the correction for the cell's size, mostly for the ions' polarisation beyond it. The motion and its forces are only those within the cell. By the forces that set off that motion, the phonons' mean energy is 13 meV, and so the Huang–Rhys factor is 24. The two states' parabolas cross 0.00 eV up, which is the classical barrier to capture without light. Any error in HSE06's gap passes into these energies. Stiff modes rule the phonons' mean energy, so the Huang–Rhys factor is a lower bound. In our tests in GaN, this method's emission peaks were 0.15 to 0.9 eV too low.", "No run was made at a positive charge, since the search stops where PBEsol shows no level of the defect's own for more holes, so such a state isn't ruled out.", "At a charge of −1 and 0 it has moved so far that it is really an interstitial beside a vacancy. Only the nearest neighbours are listed, so longer bonds may be left out."], "on_the_method": {"known_error": "This sort of defect wasn't checked systematically, but donors' levels deeper than 0.1 eV were 0.4 eV from measured ones on average, and anion vacancies' 0.6 eV; formation energies were 0.5 eV off for Schottky and Frenkel pairs, nearly all in halides, and a like calculation of neutral oxygen vacancies was 0.8 eV off."}}, "run_times": {"this_property": ["Our DFT code, r²SCAN single point, 2 runs (18 atoms): 12 s (16 k-points) and 19 s (75 k-points) on 4 vCPUs (AMD EPYC).", "Our DFT code, r²SCAN single point with band energies (18 atoms, 75 k-points, bands at 49 k-points): 19 s on 16 vCPUs (AMD EPYC).", "Our DFT code, r²SCAN single point with band energies (18 atoms, 75 k-points, bands at 3 k-points): 18 s on 4 vCPUs (AMD EPYC).", "Our DFT code, HSE06 single point with band energies (18 atoms, 32 k-points, bands at 1 k-point): 2.6 min on 16 vCPUs (AMD EPYC).", "Our DFT code, r²SCAN single point with band energies (18 atoms, 75 k-points, bands at 4 k-points): 16 s on 4 vCPUs (AMD EPYC).", "Our DFT code, r²SCAN DFPT permittivity and Born charges with their ground state (18 atoms, 16 k-points): 2.9 min on 16 vCPUs (AMD EPYC).", "Our DFT code, r²SCAN DFPT Γ-point phonons with their ground state (18 atoms, 16 k-points): 18 min on 16 vCPUs (AMD EPYC).", "pydefect, finite-size charge corrections, 12 runs: 2 to 3 s each on 4 vCPUs, summing to 28 s.", "Its runs, timed or not, include those on the perfect crystal, and any on an element, but not those behind its hull of competing phases."]}}